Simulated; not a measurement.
{"material": "amorphous SiO₂/largely crystalline HfO₂ with an oxide layer of 50% Ge and 50% Nb", "family": "dipole layers between amorphous silica and largely crystalline hafnia", "design": {"dopant": "Nb", "codopant": "Ge", "share": 50}, "added_cations_1e14_per_cm2": {"Ge": 3.63, "Nb": 3.63}, "method": "Learned potentials made this structure. NEP89 quenched the two films, and PET-MAD relaxed them, and then, with every mass set to 25 u, melted the middle of the stack at 5000 K, held it at 3200 K for 4.5 ps, cooled it to 1400 K in 9 ps and then to 100 K, and relaxed it. r²SCAN at 500 eV (PAW, Γ point, dipole correction) then relaxed it for up to 12 steps, towards 0.12 eV/Å. Atoms tagged 0 stayed where the potentials put them, and those tagged 2 moved as one body. The undoped stacks' and crystalline oxides' values were calculated beforehand in the DFT code, with the same PAW files. A threshold shift is the vacuum step of a blank, which is the same stack with a layer of HfO₂, less this stack's.", "check_against_measurements": "This method missed its check: for six elements, differences between mean shifts were 0.32 V off, where 0.25 was allowed and predicting no change gives 0.44. That supports a large change's direction, and not its size. The other quantities are unchecked. No measured shift was compared for Ge. No measured shift was compared for Nb.", "limits": "There is no silicon channel, gate metal or fixed charge, and the layer was put at the interface by hand. The potentials have no explicit long-range electrostatics. PET-MAD's energies favour large dipoles more than r²SCAN's do, so it probably exaggerates differences between layers. The slab's free faces can set its gap. The melt's height is fixed by an assumed volume for each oxide, which the added thickness mostly repeats.", "note": "This is one small glass. Its step scatters from glass to glass by 0.6 to 1.2 V, depending on the layer, so only the mean of many is a prediction. A state's shares are as the DFT code divides it among the atoms, and another division would give other shares.", "zero_of_the_shifts": "The blank only adds HfO₂ to HfO₂, which should shift nothing, yet its vacuum step lies 0.26 ± 0.05 V from that of the stack with no layer, for an unknown cause. So the zero of these shifts is unsure by about that much, and those from the blank were mostly more negative than the measured ones. This layer's mean shift is negative from the blank and positive from the stack with no layer, so the calculation doesn't show which way it moves a threshold.", "threshold_shift_of_all_cells_V": {"mean": -0.135, "standard_error": 0.064, "cells": 125, "mean_from_the_stack_with_no_layer": 0.124}, "r2SCAN": {"vacuum_step_hafnia_less_silica_eV": -1.53, "slab_gap_eV": 3.613, "highest_filled_state_shares": {"O": 0.95, "Si": 0.0, "Hf": 0.02, "Nb": 0.02, "Ge": 0.01}, "lowest_empty_state_shares": {"O": 0.31, "Si": 0.0, "Hf": 0.04, "Nb": 0.64, "Ge": 0.01}, "threshold_shift_V": -0.088, "largest_force_left_eV_per_angstrom": 0.057, "dopants": {"Ge": {"effective_coordination_number": 4.18, "oxygen_bond_angstrom": 1.776, "share_of_its_oxygens_on_Si": 0.29, "share_of_its_oxygens_on_Hf": 0.21}, "Nb": {"effective_coordination_number": 5.0, "oxygen_bond_angstrom": 1.952, "share_of_its_oxygens_on_Si": 0.11, "share_of_its_oxygens_on_Hf": 0.5}}, "Si_O_Si_bridges": 44, "oxygens_on_one_Si": 8, "O_O_bonds": 0}, "structure_from_the_learned_potentials": {"cell_angstrom": [10.5, 10.5, 30.0], "elements": "O O O O O O Si Si O Si Si O Si Si O O O Si O O O O O Si O Si O O O O O O Si O O Si Si Si O Si O O O O Si O O O Si O O Si Si Si O Si O O O Si O Si O O O Si O O O Si O O O Hf O Hf O O Hf O O O O O Hf Hf O O O O O O Hf O Hf O O O O Hf O O O O O O Hf Hf Hf Hf O O Hf O O O Hf Hf O O O Hf O O O Hf Hf Hf O Hf O O O Hf Hf O O Hf O O O O O Hf O O O O Nb Ge O O O O Ge Nb O O Nb Ge O O O O O O O O Ge Nb", "tags": "01001011010111000000111110000110010111011001010100001110001000111111111121122112221212221211211211112221111212112222212221212222212112111211211111111111111111111111111111", "positions_angstrom": [[6.141, 8.973, 7.662], [9.972, 3.504, 11.967], [9.391, 1.949, 9.422], [10.166, 5.298, 6.616], [0.866, 7.876, 10.322], [6.963, 2.756, 8.775], [8.316, 3.187, 9.528], [1.031, 10.051, 13.454], [1.742, 6.793, 5.844], [4.844, 8.795, 10.745], [8.683, 5.002, 7.222], [8.982, 0.419, 11.419], [8.442, 3.35, 12.434], [4.689, 0.322, 17.133], [5.403, 3.307, 6.817], [3.148, 7.397, 8.021], [1.824, 9.548, 8.345], [3.17, 6.574, 6.616], [3.683, 3.306, 8.794], [4.172, 9.455, 9.411], [6.453, 8.761, 11.08], [8.201, 1.988, 13.294], [6.996, 7.202, 13.193], [3.288, 3.36, 10.422], [4.458, 7.201, 10.612], [0.199, 6.823, 6.366], [8.494, 9.266, 6.938], [4.538, 7.1, 5.888], [6.724, 8.22, 5.367], [7.656, 9.753, 13.237], [3.587, 1.891, 11.076], [7.877, 6.436, 7.001], [0.592, 8.653, 8.932], [1.813, 3.877, 10.969], [10.077, 9.801, 9.415], [9.052, 0.423, 9.839], [0.115, 7.614, 11.746], [7.533, 8.431, 12.273], [7.638, 0.006, 9.176], [6.65, 5.671, 12.802], [5.26, 5.184, 13.517], [3.407, 5.007, 6.868], [8.854, 4.558, 8.796], [0.335, 6.02, 11.92], [5.357, 8.448, 6.305], [7.847, 4.64, 13.217], [4.016, 9.436, 6.647], [6.081, 2.872, 14.778], [8.147, 7.855, 6.156], [7.968, 3.675, 6.537], [6.979, 1.038, 6.829], [7.304, 10.127, 7.65], [3.383, 0.678, 12.171], [5.128, 5.737, 10.306], [8.69, 1.672, 16.033], [4.506, 4.257, 7.783], [0.11, 7.644, 7.768], [5.345, 5.358, 8.697], [9.012, 7.992, 11.693], [3.329, 9.028, 8.096], [9.567, 7.525, 5.388], [6.842, 2.643, 7.165], [7.702, 3.272, 11.013], [10.073, 0.194, 13.773], [4.195, 9.791, 11.863], [8.7, 0.47, 12.986], [4.236, 4.556, 10.955], [6.757, 8.712, 17.498], [6.497, 5.703, 11.176], [0.763, 4.464, 12.087], [0.799, 8.507, 12.944], [1.784, 0.339, 12.228], [10.415, 3.522, 24.631], [3.283, 8.66, 18.61], [6.074, 0.59, 16.358], [10.414, 10.213, 23.106], [5.164, 9.094, 22.819], [3.428, 5.833, 21.046], [5.277, 6.324, 20.411], [5.163, 6.372, 22.619], [5.164, 3.843, 22.809], [6.912, 3.523, 24.629], [3.606, 1.532, 16.688], [8.664, 9.098, 22.813], [5.115, 1.3, 20.554], [6.914, 4.961, 23.1], [10.416, 6.329, 24.571], [10.412, 1.079, 24.583], [6.935, 5.125, 20.914], [1.663, 9.093, 22.814], [10.386, 5.092, 20.965], [3.448, 2.311, 19.968], [1.663, 7.62, 24.203], [3.485, 0.064, 21.063], [3.564, 3.448, 18.279], [8.665, 3.848, 22.817], [9.379, 7.081, 18.38], [10.279, 7.647, 20.748], [7.14, 7.65, 20.596], [6.681, 9.146, 19.407], [5.172, 1.122, 22.622], [8.664, 6.375, 22.617], [3.411, 8.769, 24.633], [4.844, 4.558, 19.359], [1.581, 7.593, 19.007], [2.523, 6.057, 15.173], [6.785, 4.029, 18.964], [1.664, 2.374, 24.208], [8.718, 6.402, 20.434], [5.163, 7.622, 24.206], [10.315, 3.923, 17.13], [10.471, 10.355, 20.877], [10.416, 4.959, 23.1], [3.414, 6.326, 24.575], [1.668, 6.37, 22.617], [10.412, 8.77, 24.63], [3.414, 10.207, 23.105], [10.488, 8.991, 19.224], [6.913, 6.329, 24.574], [6.914, 8.771, 24.632], [8.665, 1.127, 22.622], [1.728, 1.075, 20.422], [1.666, 3.841, 22.813], [8.793, 4.766, 19.082], [3.415, 3.52, 24.63], [3.415, 4.959, 23.1], [8.663, 7.625, 24.202], [5.165, 2.375, 24.204], [3.416, 1.078, 24.574], [8.703, 1.129, 20.434], [1.66, 1.12, 22.625], [6.773, 0.006, 20.979], [5.071, 0.167, 18.779], [6.914, 10.213, 23.107], [0.056, 3.634, 19.327], [8.578, 9.9, 19.295], [1.812, 10.017, 19.152], [8.664, 2.375, 24.208], [10.46, 2.326, 20.816], [6.933, 2.402, 20.256], [6.918, 1.08, 24.582], [3.688, 6.808, 17.896], [6.506, 6.166, 18.421], [1.555, 6.239, 20.488], [1.896, 10.376, 14.802], [5.202, 7.244, 15.695], [2.378, 4.317, 17.015], [1.14, 2.278, 15.647], [6.959, 2.309, 16.308], [2.724, 1.504, 15.028], [9.16, 2.022, 18.625], [7.62, 4.011, 17.025], [7.842, 6.457, 16.022], [1.081, 4.327, 13.667], [6.472, 7.133, 16.89], [10.368, 1.546, 17.062], [5.658, 2.658, 17.877], [3.846, 9.476, 16.907], [1.28, 4.528, 15.546], [3.84, 6.29, 16.263], [10.459, 10.294, 17.363], [4.777, 8.229, 19.864], [1.843, 4.555, 19.403], [4.764, 4.726, 16.34], [1.262, 2.078, 18.513], [10.462, 5.963, 15.858], [3.853, 1.158, 13.658], [3.157, 3.333, 14.66], [4.755, 4.021, 14.704], [9.122, 5.624, 17.114]]}, "structure_after_r2SCAN": {"cell_angstrom": [10.5, 10.5, 30.0], "elements": "O O O O O O Si Si O Si Si O Si Si O O O Si O O O O O Si O Si O O O O O O Si O O Si Si Si O Si O O O O Si O O O Si O O Si Si Si O Si O O O Si O Si O O O Si O O O Si O O O Hf O Hf O O Hf O O O O O Hf Hf O O O O O O Hf O Hf O O O O Hf O O O O O O Hf Hf Hf Hf O O Hf O O O Hf Hf O O O Hf O O O Hf Hf Hf O Hf O O O Hf Hf O O Hf O O O O O Hf O O O O Nb Ge O O O O Ge Nb O O Nb Ge O O O O O O O O Ge Nb", "tags": "01001011010111000000111110000110010111011001010100001110001000111111111121122112221212221211211211112221111212112222212221212222212112111211211111111111111111111111111111", "positions_angstrom": [[6.141, 8.973, 7.662], [10.09, 3.498, 11.953], [9.391, 1.949, 9.422], [10.166, 5.298, 6.616], [0.922, 7.863, 10.297], [6.963, 2.756, 8.775], [8.322, 3.183, 9.525], [1.21, 10.009, 13.429], [1.742, 6.793, 5.844], [4.95, 8.783, 10.702], [8.683, 5.002, 7.222], [9.027, 0.412, 11.409], [8.571, 3.321, 12.425], [5.086, 0.236, 17.024], [5.403, 3.307, 6.817], [3.148, 7.397, 8.021], [1.824, 9.548, 8.345], [3.17, 6.574, 6.616], [3.683, 3.306, 8.794], [4.172, 9.455, 9.411], [6.568, 8.746, 11.053], [8.398, 1.969, 13.325], [7.113, 7.18, 13.149], [3.374, 3.346, 10.424], [4.561, 7.192, 10.597], [0.199, 6.823, 6.366], [8.494, 9.266, 6.938], [4.538, 7.1, 5.888], [6.724, 8.22, 5.367], [7.793, 9.724, 13.248], [3.719, 1.884, 11.066], [7.877, 6.436, 7.001], [0.592, 8.653, 8.932], [1.907, 3.856, 10.949], [10.077, 9.801, 9.415], [9.057, 0.424, 9.833], [0.23, 7.59, 11.745], [7.648, 8.423, 12.254], [7.638, 0.006, 9.176], [6.796, 5.652, 12.745], [5.428, 5.136, 13.475], [3.407, 5.007, 6.868], [8.854, 4.558, 8.796], [0.465, 6.001, 11.936], [5.357, 8.448, 6.305], [8.001, 4.64, 13.177], [4.016, 9.436, 6.647], [6.352, 2.809, 14.694], [8.147, 7.855, 6.156], [7.968, 3.675, 6.537], [6.979, 1.038, 6.829], [7.304, 10.127, 7.65], [3.543, 0.653, 12.134], [5.204, 5.718, 10.306], [9.048, 1.579, 15.977], [4.506, 4.257, 7.783], [0.11, 7.644, 7.768], [5.345, 5.358, 8.697], [9.134, 7.98, 11.7], [3.329, 9.028, 8.096], [9.567, 7.525, 5.388], [6.842, 2.643, 7.165], [7.77, 3.221, 11.036], [10.245, 0.146, 13.724], [4.338, 9.767, 11.835], [8.847, 0.434, 12.988], [4.333, 4.531, 10.966], [7.163, 8.646, 17.396], [6.607, 5.676, 11.122], [0.889, 4.444, 12.083], [0.967, 8.472, 12.913], [1.944, 0.33, 12.217], [10.876, 3.444, 24.54], [3.739, 8.604, 18.545], [6.451, 0.526, 16.228], [10.875, 10.135, 23.014], [5.625, 9.017, 22.727], [3.89, 5.761, 20.954], [5.736, 6.24, 20.315], [5.624, 6.295, 22.528], [5.626, 3.765, 22.718], [7.373, 3.446, 24.537], [3.98, 1.441, 16.61], [9.125, 9.02, 22.722], [5.552, 1.212, 20.457], [7.375, 4.884, 23.008], [10.877, 6.251, 24.48], [10.873, 1.002, 24.491], [7.395, 5.044, 20.818], [2.124, 9.015, 22.723], [10.841, 5.008, 20.872], [3.892, 2.215, 19.852], [2.124, 7.543, 24.112], [3.933, -0.028, 20.964], [4.004, 3.398, 18.19], [9.126, 3.77, 22.726], [9.812, 7.022, 18.327], [10.744, 7.563, 20.685], [7.596, 7.563, 20.494], [7.13, 9.055, 19.313], [5.632, 1.044, 22.53], [9.125, 6.297, 22.525], [3.872, 8.691, 24.542], [5.298, 4.469, 19.276], [2.045, 7.52, 18.946], [2.92, 5.957, 15.109], [7.236, 3.934, 18.873], [2.125, 2.296, 24.116], [9.178, 6.326, 20.355], [5.624, 7.544, 24.114], [10.692, 3.85, 17.046], [10.923, 10.273, 20.792], [10.877, 4.882, 23.008], [3.875, 6.248, 24.484], [2.129, 6.292, 22.526], [10.873, 8.692, 24.539], [3.875, 10.129, 23.014], [10.936, 8.9, 19.156], [7.374, 6.252, 24.483], [7.375, 8.693, 24.54], [9.126, 1.05, 22.531], [2.17, 0.997, 20.318], [2.127, 3.763, 22.722], [9.228, 4.69, 18.998], [3.876, 3.442, 24.539], [3.876, 4.881, 23.009], [9.124, 7.547, 24.11], [5.626, 2.298, 24.113], [3.877, 1.0, 24.483], [9.135, 1.038, 20.355], [2.121, 1.043, 22.533], [7.206, -0.084, 20.88], [5.485, 0.072, 18.667], [7.375, 10.135, 23.015], [0.488, 3.556, 19.245], [9.022, 9.81, 19.23], [2.25, 9.946, 19.052], [9.125, 2.297, 24.117], [10.89, 2.247, 20.732], [7.363, 2.314, 20.182], [7.379, 1.002, 24.491], [4.121, 6.739, 17.834], [6.95, 6.082, 18.315], [2.022, 6.147, 20.399], [2.105, 10.309, 14.763], [5.609, 7.127, 15.61], [2.737, 4.232, 16.975], [1.464, 2.199, 15.605], [7.318, 2.252, 16.186], [3.011, 1.402, 14.998], [9.547, 1.96, 18.564], [8.02, 3.944, 16.915], [8.279, 6.422, 15.924], [1.298, 4.264, 13.633], [6.893, 7.062, 16.792], [10.717, 1.448, 17.006], [6.099, 2.56, 17.792], [4.249, 9.383, 16.805], [1.652, 4.437, 15.503], [4.232, 6.214, 16.199], [10.842, 10.203, 17.308], [5.236, 8.143, 19.781], [2.301, 4.446, 19.345], [5.107, 4.615, 16.31], [1.644, 1.978, 18.435], [10.887, 5.923, 15.832], [4.083, 1.082, 13.61], [3.427, 3.252, 14.615], [5.022, 3.938, 14.657], [9.523, 5.571, 17.042]]}, "run_times": ["melt and quench of 2 cells with the learned potential PET-MAD, 64 runs (170 atoms): 2,487 to 5,472 s each on 4 vCPUs (AMD EPYC, Intel Xeon).", "r²SCAN relaxation, 128 runs (170 atoms): 121 to 1,749 s each on 16 vCPUs (AMD EPYC, Intel Xeon).", "HSE06 single point, 4 runs (170 atoms): 461 to 986 s each on 16 vCPUs (AMD EPYC, Intel Xeon)."]}